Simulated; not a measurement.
{"formula": "EuCuSeF", "space_group": "P4/nmm", "property": "band gap and magnetic moments under pressure", "method": {"name": "r²SCAN, from cells of slightly less and more volume with the shape and atoms relaxed, at 0 K", "program": "dft", "known_error": "In our tests of r²SCAN on nine mostly stiff crystals without moments, the gap's dE/d ln V was on average 1.0 eV from the measured one and its dE/dP 7 meV per GPa, though a soft crystal's error per GPa can be many times that, and those tests say nothing of a magnet's slopes."}, "notes": ["The remaining notes are on the crystal's structure and ground state.", "r²SCAN can make the volume of a compound of divalent Eu 5% too small.", "r²SCAN puts europium's filled 4f states too high, so the real gap may be much wider than r²SCAN's.", "r²SCAN can choose the wrong magnetic order, or give one to a crystal that really has none."], "caution": "The crystal's structure or ground state is in some doubt; see the notes after the results.", "structure": {"origin_choice": 2, "cell": {"a": 4.016, "c": 8.786}, "sites": [["Eu", "2c", 0.25, 0.25, 0.3337], ["Cu", "2a", 0.75, 0.25, 0], ["Se", "2c", 0.25, 0.25, 0.8285], ["F", "2b", 0.75, 0.25, 0.5]], "relaxed_in": "r²SCAN", "starting_structure": "a calculated one from the Materials Project"}, "values": {"gap_slope_with_pressure_meV_per_GPa": 38.4, "gap_slope_with_log_volume_eV": -2.62, "least_direct_gap_slope_with_log_volume_eV": -2.62, "log_moment_slope_with_log_volume": 0.02, "hydrostatic_bulk_modulus_GPa": 68.2}, "ground_state": {"method": "r²SCAN", "program": "dft", "energy_above_hull_meV_per_atom": 42, "band_gap_eV": 0.3, "magnetic_order": "ferromagnetic", "kind_of_order_is_decided_in_this_method": false}, "notes_on_the_results": {"notes": ["With 1% less and more volume (steps of 0.01 in ln V), and the shape and atoms relaxed, in the same magnetic order, the pressure changes by +0.70 and −0.67 GPa, which is a bulk modulus of 68.2 GPa. Each 1% of volume changes a by 0.28% and c by 0.44%.", "The r²SCAN gap changes by +27 meV when squeezed and by −25 meV when stretched, so dE/d ln V is −2.62 eV and dE/dP is 38.4 meV per GPa.", "The least direct gap changes by +27 meV when squeezed and by −26 meV when stretched, so its dE/d ln V is −2.62 eV and its dE/dP is 38.4 meV per GPa.", "The integral of the spin density's size, which is 1.77 μB per atom, changes by −0.02% when squeezed and by +0.02% when stretched, so d ln m/d ln V is 0.02. The net moment doesn't change.", "The remaining notes are on the crystal's structure and ground state.", "Going by its formulas, the lowest mixture of competing phases holds more trivalent Eu than the crystal does. r²SCAN binds that ion too weakly, and so puts the crystal too low against that mixture.", "The magnetic order is undecided, since the lowest states are too close to rank with confidence.", "The gap depends on the order: in r²SCAN and on the same k-points, another state, with opposed spins and no net moment, has a gap that is 0.15 eV wider."]}, "run_times": {"this_property": ["r²SCAN relaxation in a fixed cell, 5 runs (8 atoms, 294 k-points, spin-polarised): from 6 s (1 step) to 24 s (3 steps) on 16 vCPUs (AMD EPYC), summing to 65 s.", "r²SCAN single point with band energies, 3 runs (8 atoms, 294 k-points, bands at 26 k-points, spin-polarised): 23 to 26 s each on 4 vCPUs (AMD EPYC), summing to 74 s.", "Together these used 22 vCPU-minutes."]}}